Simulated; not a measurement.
{"formula": "Y6SnGe2Te3", "space_group": "C2/m", "property": "band gap", "method": {"name": "HSE06, without phonons or spin–orbit coupling, but for the values that name the coupling", "program": "dft", "known_error": "In our tests HSE06 closed several narrow gaps, of up to 0.3 eV, and an optical one of 0.75 eV. A zero can also be false where the real crystal has a lower symmetry."}, "notes": ["The calculation keeps the crystal's symmetry, so it could miss a gap that needs orbitals or charges to order, or atoms to pair."], "values": {"band_gap_eV": 0.0, "band_gap_with_spin_orbit_eV": 0.0}, "structure": {"cell": {"a": 18.846, "b": 4.266, "c": 8.687, "beta": 104.04}, "sites": [["Y", "4i", 0.1656, 0, 0.1067], ["Y", "4i", 0.1744, 0, 0.5667], ["Y", "4i", 0.491, 0, 0.7522], ["Sn", "2a", 0, 0, 0], ["Ge", "4i", 0.3323, 0, 0.6642], ["Te", "2c", 0, 0, 0.5], ["Te", "4i", 0.3351, 0, 0.1673]], "relaxed_in": "r²SCAN+rVV10", "starting_structure": "a calculated one from the Alexandria database"}, "ground_state": {"method": "r²SCAN+rVV10", "program": "dft", "energy_above_hull_meV_per_atom": 12, "band_gap_eV": 0.0, "band_gap_with_spin_orbit_eV": 0.0, "magnetic_order": "none"}, "notes_on_the_results": {"notes": ["When HSE06 is made self-consistent with spin–orbit coupling, there is still no gap."]}, "run_times": {"this_property": ["HSE06 single point with band energies (12 atoms, 60 k-points, bands at 6 k-points): 33 s on 16 vCPUs (Intel Xeon).", "r²SCAN+SOC single point with band energies (12 atoms, 96 k-points, with a search for the band edges over many further k-points): 25 s on 16 vCPUs (AMD EPYC).", "HSE06+SOC single point with band energies (12 atoms, 60 k-points, bands at 2 k-points): 14 min on 16 vCPUs (Intel Xeon).", "r²SCAN single point (12 atoms, 36 k-points): 23 s on 4 vCPUs (Intel Xeon).", "r²SCAN single point (12 atoms, 288 k-points): 9 s on 16 vCPUs (AMD EPYC).", "r²SCAN single point with band energies (12 atoms, 135 k-points, bands at 204 k-points): 35 s on 16 vCPUs (Intel Xeon).", "Together these used 4.3 vCPU-hours."]}}